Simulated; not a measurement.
{"material": "amorphous Hf₇₉Ba₁₂Al₉ oxide", "nominal_atomic_percent": {"Al": 3.17, "Ba": 4.23, "Hf": 27.87, "O": 64.73}, "how_its_cells_were_made": "The learned potential PET-MAD-S 1.6 cooled 6 melts of about 100 atoms (starting temperature 4400 to 4500 K) at 97 to 99 K/ps, with its pressure corrected to DFT's, to 45% of their starting temperature, and then to 300 K in a few ps. VASP, in r²SCAN+rVV10 without spin, then relaxed each glass's atoms and volume at 0 K. Springs kept the hot anions from pairing. So fast a quench leaves more disorder than a real glass has, and the composition may really crystallise or unmix.", "cell": "Number 4 of 6. One cell's values scatter about the glass's.", "atoms_in_the_cell": {"Al": 2, "Ba": 4, "Hf": 28, "O": 63}, "structure": {"method": "A learned potential's quench, last relaxed in r²SCAN+rVV10 by our DFT code.", "cubic_cell_side_angstrom": 10.905, "positions_angstrom": {"Al": [[3.34, 4.24, 9.61], [5.12, 0.19, 6.82]], "Ba": [[4.78, 8.29, 4.81], [6.32, 2.51, 9.3], [8.64, 6.01, 6.81], [9.41, 1.2, 1.29]], "Hf": [[1.63, 0.13, 7.07], [7.64, 7.61, 10.5], [4.75, 4.03, 6.41], [9.42, 2.01, 5.47], [7.76, 10.18, 8.86], [2.25, 9.83, 1.62], [0.38, 9.81, 4.32], [3.88, 9.66, 8.93], [10.87, 7.08, 1.75], [2.85, 5.5, 3.8], [8.76, 4.79, 0.18], [7.04, 4.02, 3.08], [4.52, 2.21, 1.77], [2.03, 7.58, 7.03], [10.33, 4.38, 3.58], [5.06, 5.93, 1.26], [1.83, 1.81, 3.5], [7.99, 7.62, 3.11], [10.1, 2.16, 8.73], [8.09, 9.94, 5.11], [0.17, 9.18, 9.45], [2.05, 1.23, 10.47], [1.17, 4.07, 6.63], [5.35, 6.3, 8.34], [0.3, 5.91, 9.32], [5.88, 1.53, 4.52], [1.66, 4.24, 1.13], [5.54, 9.73, 1.27]], "O": [[5.55, 3.98, 1.52], [3.89, 7.79, 8.13], [9.11, 8.89, 9.59], [6.92, 5.98, 2.68], [2.68, 1.01, 1.52], [0.42, 2.96, 2.25], [6.02, 10.54, 5.41], [6.87, 9.39, 2.77], [6.3, 4.57, 7.77], [5.71, 10.65, 8.41], [6.93, 9.6, 10.63], [10.62, 4.26, 8.22], [9.6, 6.31, 3.27], [3.61, 3.61, 8.04], [4.55, 5.45, 10.0], [2.92, 0.68, 8.79], [1.79, 0.52, 5.07], [7.92, 1.07, 4.52], [5.74, 7.74, 0.73], [2.44, 6.97, 5.13], [2.89, 4.11, 5.38], [10.03, 0.08, 5.39], [0.76, 0.17, 2.77], [0.02, 0.11, 8.46], [1.03, 5.52, 2.81], [4.77, 6.03, 6.43], [9.47, 9.08, 3.77], [1.95, 9.27, 8.43], [8.61, 3.73, 4.56], [1.1, 8.49, 2.68], [0.16, 7.54, 8.07], [0.64, 7.65, 10.77], [2.89, 3.48, 2.71], [8.24, 9.8, 7.01], [10.73, 5.28, 0.61], [5.27, 1.9, 6.53], [5.87, 3.62, 4.71], [4.08, 1.43, 3.65], [7.49, 7.9, 5.03], [4.55, 6.23, 3.29], [6.81, 7.58, 8.61], [8.78, 3.83, 2.01], [8.74, 3.22, 10.03], [0.31, 2.74, 4.7], [1.8, 4.82, 10.08], [8.73, 2.31, 7.23], [0.97, 10.42, 0.05], [3.63, 10.23, 6.79], [8.97, 7.69, 1.21], [3.03, 5.72, 1.4], [8.61, 0.85, 9.57], [5.33, 0.79, 0.65], [6.48, 2.06, 2.67], [0.79, 2.12, 7.22], [7.0, 5.67, 0.02], [3.3, 2.95, 10.9], [1.09, 9.17, 6.07], [3.94, 9.5, 2.56], [3.6, 9.61, 10.89], [0.47, 2.33, 10.4], [1.81, 5.71, 7.68], [9.16, 6.19, 9.63], [10.85, 5.1, 5.49]]}}, "density": {"method": "The volume that VASP's r²SCAN+rVV10 gave after the learned potential's quench.", "known_error": "It was 4% from the measured density (root mean square) in 45 oxide glasses and dense films.", "g_per_cm3": 8.46}, "thermal_conductivity": {"method": "Calculated by the harmonic theory of Allen and Feldman, in r²SCAN+rVV10 without spin, by our plane-wave PAW DFT code. That relaxed the cell's atoms again at its volume, to 0.003 eV/Å, and found its force constants by perturbation theory, at 500 eV and Γ. They were interpolated to 4×4×4 wavevectors, with the long-ranged forces of the Born charges. A mode's diffusivity sums its couplings to the others by the heat flux, and we gave that sum's delta function a Gaussian's standard deviation of 1.1 meV, which is four spacings of the lower half of the modes. The modes have Bose–Einstein statistics, and the structure is frozen at every temperature. Anharmonicity, the long free paths of sound waves, any electrons' heat and a film's interfaces are left out.", "known_error": "It usually reads low, and it failed its check on films. For about 55 bulk oxide glasses at room temperature, it gave a median 0.8 of the measured value, and 0.65 to 1.1 for eight in ten. About a quarter of those were measured as diffusivities, which we multiplied by our own heat capacities. For 19 oxide and nitride films the median was 0.8 too, but that range was 0.5 to 1.6, and it predicted the changes between one laboratory's films no better than assuming none. In–Zn and In–Ga–Zn oxides read 0.45 to 0.75, and no oxide of Hf or Zr could be checked. Other temperatures are nearly unchecked, and the cold values can be much lower still, as Si₃N₄'s was at 100 K.", "at_300_k_w_per_m_k": 0.735, "along_x_y_and_z_at_300_k_w_per_m_k": [0.68, 0.761, 0.763], "by_temperature_w_per_m_k": {"100 K": 0.375, "150 K": 0.505, "200 K": 0.606, "250 K": 0.681, "300 K": 0.735, "400 K": 0.804, "500 K": 0.842, "600 K": 0.866}}, "dielectric_response": {"method": "Perturbation theory in r²SCAN+rVV10 by our DFT code, on a shifted 2×2×2 mesh, with the ions' part from the harmonic modes at Γ. One soft mode can dominate that part in a cell.", "known_error": "These weren't themselves checked against measurements. In 356 oxide cells both constants were a median 2% above those of a method in VASP, whose static constant erred by about 25% against measured oxides. That one was 1.6 to 1.8 times too high for five of nine films with much La or Zr, and only 0.4 to 0.6 of the four highest measured constants, those of Nb₂O₅, SrTa₂O₆, LaLuO₃ and a bismuth borate.", "electronic_dielectric_constant": 4.05, "static_dielectric_constant": 20.2, "mean_born_charges_e": {"Al": 2.78, "Ba": 2.82, "Hf": 4.83, "O": -2.42}}, "run_times": ["r²SCAN+rVV10 relaxation, perturbation theory with a field and Allen–Feldman sums in our DFT code (97 atoms): 837 s on 16 vCPUs (AMD EPYC)."]}